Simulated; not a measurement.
{"formula": "La4Cu3Al", "space_group": "Pmm2", "property": "plasma frequency and Fermi velocity", "method": {"name": "r²SCAN", "program": "The DFT code and BoltzTraP2 26.3.1", "known_error": "In our tests on 28 metals, its plasma frequencies missed the measured ones by 13% in the median and were mostly too high, most of all in the magnets Fe and FeSn, at 1.7 and 2.6 times the measured."}, "notes": ["BoltzTraP2 interpolated the bands from 1680 irreducible k-points. The sums over the Fermi surface are at 300 K, without spin–orbit coupling. The plasma frequency is Drude's, unscreened. All electrons are taken to have one mean free path λ, which isn't calculated. Correlations that make electrons heavier are left out.", "These are the figures of the magnetic order that is given, and can change much with that order."], "caution": "The crystal's structure or ground state is in some doubt; see the notes after the results.", "structure": {"cell": {"a": 3.964, "b": 4.552, "c": 11.528}, "sites": [["La", "1a", 0, 0, 0], ["La", "1b", 0, 0.5, 0.3043], ["La", "1c", 0.5, 0, 0.5123], ["La", "1d", 0.5, 0.5, 0.7842], ["Cu", "1a", 0, 0, 0.7081], ["Cu", "1b", 0, 0.5, 0.5903], ["Cu", "1c", 0.5, 0, 0.2078], ["Al", "1d", 0.5, 0.5, 0.0867]], "relaxed_in": "r²SCAN", "starting_structure": "a calculated one from the Alexandria database"}, "values": {"plasma_frequency_eV": 2.09, "rms_fermi_velocity_1e5_m_per_s": 2.19, "resistivity_times_mean_free_path_1e-16_ohm_m2": 30.0, "lowest_plasma_frequency_eV": 1.05, "highest_plasma_frequency_eV": 2.81, "resistivity_times_mean_free_path_along_best_axis_1e-16_ohm_m2": 18.7, "resistivity_times_mean_free_path_along_worst_axis_1e-16_ohm_m2": 87.0}, "ground_state": {"method": "r²SCAN", "program": "dft", "energy_above_hull_meV_per_atom": 59, "magnetic_order": "antiferromagnetic", "kind_of_order_is_decided_in_this_method": false}, "notes_on_the_results": {"notes": ["The plasma frequency is 2.81 eV along a, 2.01 along b and 1.05 along c, with a root mean square of 2.09. On their own k-mesh, these sums have 0.90 states per eV and atom at the Fermi level.", "The resistivity times λ is 18.7 × 10⁻¹⁶ Ω m² along a, 28.5 along b and 87.0 along c, with a harmonic mean of 30.0.", "The remaining notes are on the crystal's structure and ground state.", "Started from a learned potential's guess instead, DFT relaxes the crystal into another form, with space group Pmm2 and 25.74 Å³ per atom, which is 34 meV per atom lower, and which the energy above the hull doesn't count.", "The magnetic order is undecided, since the lowest states are too close to rank with confidence. DFT often gives a metal weak moments that the real one lacks, so this one's may not be real."]}, "run_times": {"this_property": ["r²SCAN single point with band energies, 14 runs (16 atoms, 252 k-points, spin-polarised): from 1.7 min (bands at 51 k-points) to 6.1 min (bands at 320 k-points) on 16 vCPUs, summing to 54 min.", "BoltzTraP2, band interpolation and Boltzmann transport, 5 runs (16 atoms, 28 bands): from 5 s (51 irreducible k-points) to 21 s (1,680 irreducible k-points) on 4 vCPUs, summing to 45 s.", "Together these used 15 vCPU-hours."]}}